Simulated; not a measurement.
{"formula": "Na5AgO4", "space_group": "C2/m", "property": "electric field gradients and quadrupole couplings", "method": {"name": "r²SCAN", "program": "dft", "known_error": "In our tests on 74 crystals, 83 quadrupole couplings of various elements lay typically 10% from the measured ones, and within 25% four times in five, though small ones can be far off."}, "notes": ["The gradients are for atoms at rest. Vzz is the tensor's principal value of largest size. A coupling is the size of eQVzz/h, for the isotope's tabulated quadrupole moment Q (Stone, IAEA, INDC(NDS)-0833, 2021). A site's number counts its element's sites in the structure's order.", "The remaining notes are on the crystal's structure and ground state.", "In our tests on oxides and fluorides of Cu or Ag that is beyond divalent, the gap in r²SCAN was typically 45 to 65% narrower than HSE06's, which may itself be too wide."], "caution": "Some of these results are doubtful; see the notes after them.", "structure": {"cell": {"a": 5.475, "b": 10.263, "c": 5.478, "beta": 108.43}, "sites": [["Na", "2a", 0, 0, 0], ["Na", "4g", 0, 0.295, 0], ["Na", "4h", 0, 0.1913, 0.5], ["Ag", "2d", 0, 0.5, 0.5], ["O", "8j", 0.2225, 0.3607, 0.7325]], "relaxed_in": "r²SCAN", "starting_structure": "a calculated one, made by putting other elements into a structure from the Materials Project or the Crystallography Open Database and relaxing it with the learned potential PET-OMat"}, "values": {"sites": {"Na1": {"Vzz_1e21_V_per_m2": 4.3, "asymmetry": 0.52, "Vzz_axis": "at 90° to its shortest bond (to O)", "isotope": "23Na", "quadrupole_coupling_size_MHz": 10.8, "highest_NQR_line_MHz": 5.64}, "Na2": {"Vzz_1e21_V_per_m2": -2.16, "asymmetry": 0.28, "Vzz_axis": "at 18° to its shortest bond (to O)", "isotope": "23Na", "quadrupole_coupling_size_MHz": 5.44, "highest_NQR_line_MHz": 2.76}, "Na3": {"Vzz_1e21_V_per_m2": -1.46, "asymmetry": 0.82, "Vzz_axis": "at 86° to its shortest bond (to O)", "isotope": "23Na", "quadrupole_coupling_size_MHz": 3.68, "highest_NQR_line_MHz": 2.04}, "Ag": {"Vzz_1e21_V_per_m2": 3.66, "asymmetry": 0.13}, "O": {"Vzz_1e21_V_per_m2": 13.7, "asymmetry": 0.3, "isotope": "17O", "quadrupole_coupling_size_MHz": 8.49, "highest_NQR_line_MHz": 2.5}}}, "ground_state": {"method": "r²SCAN", "program": "dft", "energy_above_hull_meV_per_atom": 0, "magnetic_order": "none"}, "notes_on_the_results": {"notes": ["Where the asymmetry is near 1, Vzz's sign and axis say little."]}, "run_times": {"this_property": ["r²SCAN single point with electric field gradients (10 atoms, 288 k-points): 17 s on 4 vCPUs (Intel Xeon)."]}}